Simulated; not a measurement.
{"formula": "Zr3Cu2Al7", "space_group": "R-3m", "property": "orbital make-up of the electronic states", "method": {"name": "r²SCAN, with Löwdin's projections of the states", "program": "our DFT code", "known_error": "In our tests on 61 crystals, our DFT code and VASP agreed within 0.05 eV on a centre and 1 point on a share nine times in ten, but another choice of orbitals often changes a share by 10 to 60% of itself, and typically moves a centre by 0.1 eV, or by 0.3 for an early metal's d and 0.7 for a metal's p."}, "notes": ["Our DFT code projects the states on free atoms' orbitals, made orthogonal by Löwdin's method, and our own script averages over energy, so counts and shares are approximate.", "A shell's centre is the mean energy of the middle 80% of its filled states, over all its element's atoms, and its marks are the means around their 10% and 90% points. Its count includes its share of the bonds, so a formally empty shell has one too.", "Energies are from the Fermi level, and states are counted down to −12 eV, or −17 for Zr 4d and Al 3p. A shell may have gaps between its marks, so its centre is a mean and needn't be a level. Weight in a distant band can pull a mark far out, and the centre too.", "Densities of states are of both spins, and are converged to about 5%, except beside narrow peaks and in dips. Those at the Fermi level are averaged over about 0.1 eV, so beside a steep edge they take in its tail.", "The rest of the states lies in shells that aren't named, such as most elements' outer s, or in no orbital, as between the atoms. Most metals' empty p shells aren't projected on, so their neighbours' counts and shares take in part of that weight."], "structure": {"cell": {"a": 5.283, "c": 24.412}, "sites": [["Zr", "3a", 0, 0, 0], ["Zr", "6c", 0, 0, 0.1428], ["Cu", "6c", 0, 0, 0.3344], ["Al", "3b", 0, 0, 0.5], ["Al", "18h", 0.1639, 0.8361, 0.2534]], "relaxed_in": "r²SCAN", "starting_structure": "a calculated one from the Alexandria database"}, "values": {"filled_shells": {"Zr 4d": {"electrons_per_atom": 3.2, "centre_eV": -2.1, "lower_mark_eV": -5.3, "upper_mark_eV": -0.5}, "Cu 3d": {"electrons_per_atom": 9.7, "centre_eV": -4.44, "lower_mark_eV": -5.3, "upper_mark_eV": -3.3}, "Al 3p": {"electrons_per_atom": 2.4, "centre_eV": -4.11, "lower_mark_eV": -8.3, "upper_mark_eV": -1.5}}, "states_at_the_fermi_level_per_eV_per_atom": 0.31, "mean_states_per_eV_per_atom_in_ranges_from_the_fermi_level": {"−1.5 to 0 eV": 0.35, "−0.3 to 0 eV": 0.25, "0 to 0.3 eV": 0.42, "0 to 1.5 eV": 0.59}, "shares_at_the_fermi_level_percent": {"Zr 4d": 65, "Al 3p": 16, "Cu 3d": 4, "the rest": 15}, "states_at_the_fermi_level_per_eV_per_atom_of_its_element": {"Zr 4d": 0.81, "Cu 3d": 0.07, "Al 3p": 0.086}}, "ground_state": {"method": "r²SCAN", "program": "our DFT code", "energy_above_hull_meV_per_atom": 39, "magnetic_order": "none"}, "notes_on_the_results": {"notes": ["Within 1.5 eV of the Fermi level the density of states, per eV and atom and averaged over about 0.1 eV, is highest (0.74) at +1.05 eV. Within 1.5 eV of the Fermi level it is lowest (0.12) at −0.35 eV."]}, "run_times": {"this_property": ["Our DFT code, r²SCAN single point with density of states (12 atoms, 8×8×8 k-mesh, 15×15×15 k-mesh for the density of states): 24 s on 16 vCPUs (AMD EPYC)."]}}